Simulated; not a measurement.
{"formula": "LaZnPO", "space_group": "P4/nmm", "property": "self-trapping of a carrier as a small polaron", "of": {"carrier": "hole"}, "method": {"name": "r²SCAN supercell at one k-point, searched from several distortions in PBEsol, with the carrier's self-interaction avoided by taking its energy from an orbital of the distorted, neutral cell and its forces from a run with a twentieth of it", "program": "VASP 6.6.1, with our DFT code for the permittivities", "known_error": "In 34 cases in oxides and halides, of which only three were free holes, it agreed with measurement on whether a carrier traps itself."}, "notes": ["A starting distortion around a single atom was calculated for P and O, and for no other element. The valence-band top is mixed with Zn's 3d levels, which r²SCAN puts too high. That favours a free hole, so a hole that would trap itself may have been missed."], "structure": {"origin_choice": 2, "cell": {"a": 4.028, "c": 8.94}, "sites": [["La", "2c", 0.25, 0.25, 0.3608], ["Zn", "2a", 0.75, 0.25, 0], ["P", "2c", 0.25, 0.25, 0.8388], ["O", "2b", 0.75, 0.25, 0.5]], "relaxed_in": "r²SCAN", "starting_structure": "a calculated one from the Materials Project"}, "values": {"trapping_energy_eV": 0.0}, "ground_state": {"method": "r²SCAN", "program": "our DFT code", "energy_above_hull_meV_per_atom": 0, "magnetic_order": "none"}, "notes_on_the_results": {"notes": ["The supercell has 64 atoms, and its images lie 11.4 Å apart. In that cell, at one mean-value k-point, away from Γ, VASP relaxed three starting distortions with PBEsol, in which none bound the hole, and then the likeliest of them with r²SCAN. In r²SCAN, at that k-point, the undistorted cell's highest filled orbital is 67% on P, 21% on Zn, 6% on O and 6% on La, counting only what lies within spheres about the atoms.", "No self-trapped hole was found. From the likeliest starting structure it spread too far to count as localised in both functionals, even when the forces that it exerts on the atoms were artificially increased. So the trapping energy is given as 0. A large polaron, wider than the cell, isn't ruled out.", "The remaining notes are on the crystal's structure and ground state.", "At its size, the gap in r²SCAN is typically 20 to 40% too narrow, by our tests, and can be under half the real one."]}, "run_times": {"this_property": ["Our DFT code, r²SCAN single point (8 atoms, 64 k-points): 7 s on 4 vCPUs (AMD EPYC).", "Our DFT code, r²SCAN DFPT Γ-point phonons, permittivity and Born charges with their ground state (8 atoms, 144 k-points, 486-point k-mesh for the density and further k-points of its own for the field's response): 33 s on 16 vCPUs (AMD EPYC).", "pydefect, finite-size charge corrections: 3 s on 4 vCPUs (AMD EPYC)."]}}